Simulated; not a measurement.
{"series": "Added H atoms in amorphous In–Ga–Zn oxide (In:Ga:Zn = 1:1:2)", "what_changes": "the site", "about": "These values are gathered from the members' own records, and the series may have further members that aren't given here. A pair of members is compared in the methods that have both. The methods disagree on it if two put it in opposite orders, each by more than any stated margin, and it's otherwise too close to tell if one is within that margin. Signs are counted likewise. A percentage is null where the mean size is within the margin. Agreement between methods doesn't show that they're right.", "quantities": [{"quantity": "the level (+1/−1) from the conduction edge, in eV", "methods_and_checks": ["Plane-wave PAW DFT, in periodic amorphous cells of about 72 metal atoms that a learned potential quenched and r²SCAN relaxed. r²SCAN found the structures, and the hybrids are single points there. DD-PBE0 has 1/ε∞ of exact exchange, and HISS is a double range-separated hybrid. \"HSE06, relaxed\" is no single point, but has each structure converged again in HSE06. At each charge DFT relaxed starting structures about the site, and for a full shell that stayed there a learned potential proposed more. The lowest form at the site was taken, which needn't be the lowest in the cell. Where hops were searched, it then settled, step by step, into any lower minimum that it reaches with its electrons kept, either over less than 0.2 eV or, if that minimum is no hop away, by a way no higher than its lowest hop. Values are for the settled form unless they say otherwise. H was searched throughout one sphere, of radius 3.5 Å about an O, so its forms lie at different places. At +1 it's a hydroxyl. At −1 it was searched as H⁻ on metal, and separately as a hydroxyl beside two electrons that metals trap within 4.2 Å of the H, and a level takes the lower of those in each method unless it says otherwise. That second search mostly began by drawing two metals together as the O between them made way. It had no learned potential, hops or settling, so how fast its form arises is unknown, and charge 0 wasn't started from it. A formation energy has the Fermi level at the conduction edge, counts O from ½O₂ and H from ½H₂ at rest, and has Kumagai and Oba's correction for a charge's images. A level (q/q′) is the Fermi level at which those charges tie. Levels are counted from the same method's conduction edge in the perfect cell, with its atoms at rest, so a negative one is in the gap and a positive one in the band. A site that has no such form, as one that traps nothing, has no value. From each method's conduction edge, 29 levels lay on average 0.57 eV higher in r²SCAN than in the RPA with G₀W₀'s edge, and 0.40 higher in HSE06 (19 and 14% of G₀W₀'s gap). DD-PBE0's and HISS's differed from the RPA's by 2 and 5% of it (root mean squares), though their gaps are 17% wider. In a larger sample r²SCAN's offset from the RPA was about 60% greater in Ga₂O₃ than in In-rich films, and HSE06's 35% (from seven and eight levels), so both probably understate a fall in levels with Ga. Shallow forms may ionise in a larger cell, and are commonest in films with little Ga. We found no measured thermodynamic level or formation energy of this defect in an amorphous film, so those and their trends with composition are unchecked. r²SCAN and HSE06 make H a shallow donor in crystalline ZnO, In₂O₃ and β-Ga₂O₃, as H or muonium is observed to be, while DD-PBE0 and HISS put its (+1/−1) level 0.3 eV under β-Ga₂O₃'s conduction edge. In dense amorphous InGaZnO₄ each method makes the lowest H⁺ stabler than the lowest H⁻ up to the conduction edge, in all eight cells, and in HSE06 no neutral atom was stable at any of 58 sites, as measured carriers and muons imply. A hydroxyl beside two trapped electrons, which was searched after that check, is stabler than the cell's lowest H⁺ at the edge in one of them in DD-PBE0 and HISS, and in none in r²SCAN or HSE06. With no bar set, H⁻'s filled level there (at the 50 or so sites where it stood out from the valence band) was on average 27% shallower in HSE06 than a measured state that grows with H but may be OH's, and 3 to 6% deeper in HISS and DD-PBE0. Five of hydrogen's harmonic wavenumbers in crystalline ZnO and In₂O₃ were 5.3% from measured ones in r²SCAN (root mean square, with the stretches' anharmonicity taken out), which just misses our bar of 5%. HSE06's gap of amorphous InGaZnO₄ is 21% under measured ones, and DD-PBE0's and HISS's are 8 to 9% over."], "members": [{"member": "cell 1, site 112", "r²SCAN": 0.66, "HSE06": 0.43, "DD-PBE0": 0.03, "HISS": 0.16}, {"member": "cell 1, site 132", "r²SCAN": 1.12, "HSE06": 1.01, "DD-PBE0": 0.6, "HISS": 0.73, "HSE06, relaxed": 0.98}, {"member": "cell 1, site 73", "r²SCAN": 0.87, "DD-PBE0": 0.33, "HSE06, relaxed": 0.66}, {"member": "cell 1, site 81", "r²SCAN": 1.3, "HSE06": 1.15, "DD-PBE0": 0.76, "HISS": 0.91, "HSE06, relaxed": 1.09}, {"member": "cell 2, site 103", "note": "Its trapped form is shallow in r²SCAN.", "r²SCAN": 0.89, "HSE06": 0.74, "DD-PBE0": 0.35, "HISS": 0.6}, {"member": "cell 2, site 115", "HSE06": 0.33, "DD-PBE0": -0.07, "HISS": 0.05, "HSE06, relaxed": 0.29}, {"member": "cell 2, site 126", "r²SCAN": 0.38, "DD-PBE0": -0.17, "HISS": -0.06, "HSE06, relaxed": 0.2}, {"member": "cell 2, site 153", "r²SCAN": 0.8, "HSE06": 0.59, "DD-PBE0": 0.2, "HISS": 0.33}, {"member": "cell 3, site 109", "note": "Its trapped form is shallow in r²SCAN.", "r²SCAN": 1.24, "HSE06": 1.08, "DD-PBE0": 0.69, "HISS": 0.79, "HSE06, relaxed": 1.03}, {"member": "cell 3, site 120", "note": "Its trapped form is shallow in r²SCAN.", "r²SCAN": 1.08, "HSE06": 0.89, "DD-PBE0": 0.5, "HISS": 0.61, "HSE06, relaxed": 0.83}, {"member": "cell 3, site 122", "note": "Its trapped form is shallow in r²SCAN.", "r²SCAN": 0.72, "HISS": 0.29}, {"member": "cell 3, site 87", "note": "Its trapped form is shallow in r²SCAN.", "r²SCAN": 0.95, "DD-PBE0": 0.38, "HSE06, relaxed": 0.72}, {"member": "cell 4, site 107", "note": "Its trapped form is shallow in r²SCAN.", "r²SCAN": 0.69, "HSE06": 0.45, "DD-PBE0": 0.05, "HISS": 0.16, "HSE06, relaxed": 0.4}, {"member": "cell 4, site 136", "r²SCAN": 0.43, "HSE06": 0.19, "DD-PBE0": -0.21, "HISS": -0.09, "HSE06, relaxed": 0.16}, {"member": "cell 4, site 83", "r²SCAN": 0.59, "HSE06": 0.37, "DD-PBE0": -0.04, "HISS": 0.06, "HSE06, relaxed": 0.31}, {"member": "cell 4, site 85", "r²SCAN": 0.53, "HSE06": 0.3, "DD-PBE0": -0.11, "HISS": -0.02}, {"member": "cell 5, site 118", "note": "Its trapped form is shallow in r²SCAN.", "r²SCAN": 1.0, "HSE06": 0.78, "DD-PBE0": 0.37, "HISS": 0.52, "HSE06, relaxed": 0.75}, {"member": "cell 5, site 159", "note": "Its trapped form is shallow in r²SCAN.", "r²SCAN": 0.91, "HSE06": 0.74, "DD-PBE0": 0.36, "HSE06, relaxed": 0.69}, {"member": "cell 5, site 79", "r²SCAN": 0.78, "HSE06": 0.61, "DD-PBE0": 0.2, "HSE06, relaxed": 0.58}, {"member": "cell 5, site 81", "note": "Its trapped form is shallow in r²SCAN.", "r²SCAN": 1.05, "HSE06": 0.87, "DD-PBE0": 0.43, "HISS": 0.48, "HSE06, relaxed": 0.84}, {"member": "cell 6, site 116", "note": "Its trapped form is shallow in r²SCAN.", "r²SCAN": 0.78, "HSE06": 0.6, "DD-PBE0": 0.21, "HSE06, relaxed": 0.57}, {"member": "cell 6, site 120", "r²SCAN": 0.8, "HSE06": 0.59, "DD-PBE0": 0.2, "HISS": 0.34, "HSE06, relaxed": 0.57}, {"member": "cell 6, site 122", "r²SCAN": 0.72, "HSE06": 0.46, "DD-PBE0": 0.06, "HISS": 0.19, "HSE06, relaxed": 0.43}, {"member": "cell 6, site 156", "r²SCAN": 0.97, "HSE06": 0.79, "DD-PBE0": 0.4, "HSE06, relaxed": 0.76}, {"member": "cell 7, site 108", "note": "Its defect led to a lower form of the cell.", "r²SCAN": 1.08, "HSE06": 0.97, "DD-PBE0": 0.58, "HISS": 0.69, "HSE06, relaxed": 0.92}, {"member": "cell 7, site 125", "DD-PBE0": 0.07, "HSE06, relaxed": 0.46}, {"member": "cell 7, site 139", "r²SCAN": 0.68, "HSE06": 0.46, "DD-PBE0": 0.04, "HISS": 0.11, "HSE06, relaxed": 0.43}, {"member": "cell 7, site 89", "note": "Its trapped form is shallow in r²SCAN.", "r²SCAN": 0.61, "DD-PBE0": -0.02, "HISS": 0.11, "HSE06, relaxed": 0.36}, {"member": "cell 8, site 121", "note": "Its trapped form is shallow in r²SCAN.", "r²SCAN": 1.02, "DD-PBE0": 0.37, "HISS": 0.5, "HSE06, relaxed": 0.75}, {"member": "cell 8, site 130", "note": "Its trapped form is shallow in r²SCAN.", "r²SCAN": 0.45, "HSE06": 0.27, "DD-PBE0": -0.12, "HISS": 0.06, "HSE06, relaxed": 0.23}, {"member": "cell 8, site 133", "note": "Its trapped form is shallow in r²SCAN.", "r²SCAN": 0.79, "HSE06": 0.67, "DD-PBE0": 0.31, "HISS": 0.53, "HSE06, relaxed": 0.64}, {"member": "cell 8, site 79", "r²SCAN": 0.88, "HSE06": 0.7, "DD-PBE0": 0.31, "HISS": 0.46, "HSE06, relaxed": 0.67}]}, {"quantity": "the level (+1/−1) from the conduction edge once each charge has made the most downhill of its lowest few hops, if any, in eV", "methods_and_checks": ["Plane-wave PAW DFT, in periodic amorphous cells of about 72 metal atoms that a learned potential quenched and r²SCAN relaxed. r²SCAN found the structures, and the hybrids are single points there. DD-PBE0 has 1/ε∞ of exact exchange, and HISS is a double range-separated hybrid. \"HSE06, relaxed\" is no single point, but has each structure converged again in HSE06. At each charge DFT relaxed starting structures about the site, and for a full shell that stayed there a learned potential proposed more. The lowest form at the site was taken, which needn't be the lowest in the cell. Where hops were searched, it then settled, step by step, into any lower minimum that it reaches with its electrons kept, either over less than 0.2 eV or, if that minimum is no hop away, by a way no higher than its lowest hop. Values are for the settled form unless they say otherwise. H was searched throughout one sphere, of radius 3.5 Å about an O, so its forms lie at different places. At +1 it's a hydroxyl. At −1 it was searched as H⁻ on metal, and separately as a hydroxyl beside two electrons that metals trap within 4.2 Å of the H, and a level takes the lower of those in each method unless it says otherwise. That second search mostly began by drawing two metals together as the O between them made way. It had no learned potential, hops or settling, so how fast its form arises is unknown, and charge 0 wasn't started from it. A formation energy has the Fermi level at the conduction edge, counts O from ½O₂ and H from ½H₂ at rest, and has Kumagai and Oba's correction for a charge's images. A level (q/q′) is the Fermi level at which those charges tie. Levels are counted from the same method's conduction edge in the perfect cell, with its atoms at rest, so a negative one is in the gap and a positive one in the band. A site that has no such form, as one that traps nothing, has no value. From each method's conduction edge, 29 levels lay on average 0.57 eV higher in r²SCAN than in the RPA with G₀W₀'s edge, and 0.40 higher in HSE06 (19 and 14% of G₀W₀'s gap). DD-PBE0's and HISS's differed from the RPA's by 2 and 5% of it (root mean squares), though their gaps are 17% wider. In a larger sample r²SCAN's offset from the RPA was about 60% greater in Ga₂O₃ than in In-rich films, and HSE06's 35% (from seven and eight levels), so both probably understate a fall in levels with Ga. Shallow forms may ionise in a larger cell, and are commonest in films with little Ga. We found no measured thermodynamic level or formation energy of this defect in an amorphous film, so those and their trends with composition are unchecked. r²SCAN and HSE06 make H a shallow donor in crystalline ZnO, In₂O₃ and β-Ga₂O₃, as H or muonium is observed to be, while DD-PBE0 and HISS put its (+1/−1) level 0.3 eV under β-Ga₂O₃'s conduction edge. In dense amorphous InGaZnO₄ each method makes the lowest H⁺ stabler than the lowest H⁻ up to the conduction edge, in all eight cells, and in HSE06 no neutral atom was stable at any of 58 sites, as measured carriers and muons imply. A hydroxyl beside two trapped electrons, which was searched after that check, is stabler than the cell's lowest H⁺ at the edge in one of them in DD-PBE0 and HISS, and in none in r²SCAN or HSE06. With no bar set, H⁻'s filled level there (at the 50 or so sites where it stood out from the valence band) was on average 27% shallower in HSE06 than a measured state that grows with H but may be OH's, and 3 to 6% deeper in HISS and DD-PBE0. Five of hydrogen's harmonic wavenumbers in crystalline ZnO and In₂O₃ were 5.3% from measured ones in r²SCAN (root mean square, with the stretches' anharmonicity taken out), which just misses our bar of 5%. HSE06's gap of amorphous InGaZnO₄ is 21% under measured ones, and DD-PBE0's and HISS's are 8 to 9% over."], "members": [{"member": "cell 1, site 112", "r²SCAN": 0.66, "HSE06": 0.43, "DD-PBE0": 0.03, "HISS": 0.16}, {"member": "cell 1, site 132", "r²SCAN": 1.12, "HSE06": 1.01, "DD-PBE0": 0.6, "HISS": 0.73, "HSE06, relaxed": 0.98}, {"member": "cell 1, site 73", "r²SCAN": 0.87, "DD-PBE0": 0.33, "HSE06, relaxed": 0.66}, {"member": "cell 1, site 81", "r²SCAN": 1.3, "HSE06": 1.15, "DD-PBE0": 0.76, "HISS": 0.91, "HSE06, relaxed": 1.09}, {"member": "cell 2, site 103", "note": "Its trapped form is shallow in r²SCAN.", "r²SCAN": 0.89, "HSE06": 0.74, "DD-PBE0": 0.35, "HISS": 0.6}, {"member": "cell 2, site 115", "HSE06": 0.33, "DD-PBE0": -0.07, "HISS": 0.05, "HSE06, relaxed": 0.29}, {"member": "cell 2, site 126", "r²SCAN": 0.52, "HSE06": 0.35, "DD-PBE0": -0.05, "HISS": 0.07, "HSE06, relaxed": 0.33}, {"member": "cell 2, site 153", "r²SCAN": 0.83, "HSE06": 0.61, "HISS": 0.35, "HSE06, relaxed": 0.58}, {"member": "cell 3, site 109", "note": "Its trapped form is shallow in r²SCAN.", "r²SCAN": 1.3, "HSE06": 1.13, "DD-PBE0": 0.75, "HISS": 0.91, "HSE06, relaxed": 1.09}, {"member": "cell 3, site 120", "note": "Its trapped form is shallow in r²SCAN.", "r²SCAN": 1.08, "HSE06": 0.89, "DD-PBE0": 0.5, "HISS": 0.61, "HSE06, relaxed": 0.83}, {"member": "cell 3, site 122", "note": "Its trapped form is shallow in r²SCAN.", "r²SCAN": 0.9, "HSE06": 0.73, "DD-PBE0": 0.34, "HISS": 0.5, "HSE06, relaxed": 0.69}, {"member": "cell 3, site 87", "note": "Its trapped form is shallow in r²SCAN.", "r²SCAN": 0.95, "DD-PBE0": 0.38, "HSE06, relaxed": 0.72}, {"member": "cell 4, site 107", "note": "Its trapped form is shallow in r²SCAN.", "r²SCAN": 0.69, "HSE06": 0.45, "DD-PBE0": 0.05, "HISS": 0.16, "HSE06, relaxed": 0.4}, {"member": "cell 4, site 136", "r²SCAN": 0.43, "HSE06": 0.19, "DD-PBE0": -0.21, "HISS": -0.09, "HSE06, relaxed": 0.16}, {"member": "cell 4, site 83", "r²SCAN": 0.59, "HSE06": 0.37, "DD-PBE0": -0.04, "HISS": 0.06, "HSE06, relaxed": 0.31}, {"member": "cell 4, site 85", "r²SCAN": 0.53, "HSE06": 0.3, "DD-PBE0": -0.11, "HISS": -0.02}, {"member": "cell 5, site 118", "note": "Its trapped form is shallow in r²SCAN.", "r²SCAN": 1.0, "HSE06": 0.78, "DD-PBE0": 0.37, "HISS": 0.52, "HSE06, relaxed": 0.75}, {"member": "cell 5, site 159", "note": "Its trapped form is shallow in r²SCAN.", "r²SCAN": 0.91, "HSE06": 0.74, "DD-PBE0": 0.36, "HSE06, relaxed": 0.69}, {"member": "cell 5, site 79", "r²SCAN": 0.78, "HSE06": 0.61, "DD-PBE0": 0.2, "HSE06, relaxed": 0.58}, {"member": "cell 5, site 81", "note": "Its trapped form is shallow in r²SCAN.", "r²SCAN": 1.09, "HSE06": 0.9, "DD-PBE0": 0.46, "HISS": 0.5, "HSE06, relaxed": 0.87}, {"member": "cell 6, site 116", "note": "Its trapped form is shallow in r²SCAN.", "r²SCAN": 0.78, "HSE06": 0.6, "DD-PBE0": 0.21, "HISS": 0.38, "HSE06, relaxed": 0.57}, {"member": "cell 6, site 120", "r²SCAN": 1.07, "HSE06": 0.87, "HISS": 0.65, "HSE06, relaxed": 0.85}, {"member": "cell 6, site 122", "r²SCAN": 0.72, "HSE06": 0.46, "DD-PBE0": 0.06, "HISS": 0.19, "HSE06, relaxed": 0.43}, {"member": "cell 6, site 156", "r²SCAN": 0.97, "HSE06": 0.79, "DD-PBE0": 0.4, "HSE06, relaxed": 0.76}, {"member": "cell 7, site 108", "note": "Its defect led to a lower form of the cell.", "r²SCAN": 0.97, "HSE06": 0.82, "DD-PBE0": 0.41, "HISS": 0.5, "HSE06, relaxed": 0.78}, {"member": "cell 7, site 125", "DD-PBE0": 0.07, "HSE06, relaxed": 0.46}, {"member": "cell 7, site 139", "r²SCAN": 0.74, "HSE06": 0.53, "DD-PBE0": 0.12, "HISS": 0.19, "HSE06, relaxed": 0.5}, {"member": "cell 7, site 89", "note": "Its trapped form is shallow in r²SCAN.", "r²SCAN": 0.61, "DD-PBE0": -0.02, "HISS": 0.11, "HSE06, relaxed": 0.36}, {"member": "cell 8, site 121", "note": "Its trapped form is shallow in r²SCAN.", "r²SCAN": 1.02, "DD-PBE0": 0.37, "HISS": 0.5, "HSE06, relaxed": 0.75}, {"member": "cell 8, site 130", "note": "Its trapped form is shallow in r²SCAN.", "r²SCAN": 0.45, "HSE06": 0.27, "DD-PBE0": -0.12, "HISS": 0.06, "HSE06, relaxed": 0.23}, {"member": "cell 8, site 133", "note": "Its trapped form is shallow in r²SCAN.", "r²SCAN": 0.79, "HSE06": 0.67, "DD-PBE0": 0.31, "HISS": 0.42, "HSE06, relaxed": 0.64}, {"member": "cell 8, site 79", "r²SCAN": 0.88, "HSE06": 0.7, "DD-PBE0": 0.31, "HISS": 0.46, "HSE06, relaxed": 0.67}]}, {"quantity": "the formation energy at charge +1, in eV", "methods_and_checks": ["Plane-wave PAW DFT, in periodic amorphous cells of about 72 metal atoms that a learned potential quenched and r²SCAN relaxed. r²SCAN found the structures, and the hybrids are single points there. DD-PBE0 has 1/ε∞ of exact exchange, and HISS is a double range-separated hybrid. \"HSE06, relaxed\" is no single point, but has each structure converged again in HSE06. At each charge DFT relaxed starting structures about the site, and for a full shell that stayed there a learned potential proposed more. The lowest form at the site was taken, which needn't be the lowest in the cell. Where hops were searched, it then settled, step by step, into any lower minimum that it reaches with its electrons kept, either over less than 0.2 eV or, if that minimum is no hop away, by a way no higher than its lowest hop. Values are for the settled form unless they say otherwise. H was searched throughout one sphere, of radius 3.5 Å about an O, so its forms lie at different places. At +1 it's a hydroxyl. At −1 it was searched as H⁻ on metal, and separately as a hydroxyl beside two electrons that metals trap within 4.2 Å of the H, and a level takes the lower of those in each method unless it says otherwise. That second search mostly began by drawing two metals together as the O between them made way. It had no learned potential, hops or settling, so how fast its form arises is unknown, and charge 0 wasn't started from it. A formation energy has the Fermi level at the conduction edge, counts O from ½O₂ and H from ½H₂ at rest, and has Kumagai and Oba's correction for a charge's images. A level (q/q′) is the Fermi level at which those charges tie. Levels are counted from the same method's conduction edge in the perfect cell, with its atoms at rest, so a negative one is in the gap and a positive one in the band. A site that has no such form, as one that traps nothing, has no value. From each method's conduction edge, 29 levels lay on average 0.57 eV higher in r²SCAN than in the RPA with G₀W₀'s edge, and 0.40 higher in HSE06 (19 and 14% of G₀W₀'s gap). DD-PBE0's and HISS's differed from the RPA's by 2 and 5% of it (root mean squares), though their gaps are 17% wider. In a larger sample r²SCAN's offset from the RPA was about 60% greater in Ga₂O₃ than in In-rich films, and HSE06's 35% (from seven and eight levels), so both probably understate a fall in levels with Ga. Shallow forms may ionise in a larger cell, and are commonest in films with little Ga. We found no measured thermodynamic level or formation energy of this defect in an amorphous film, so those and their trends with composition are unchecked. r²SCAN and HSE06 make H a shallow donor in crystalline ZnO, In₂O₃ and β-Ga₂O₃, as H or muonium is observed to be, while DD-PBE0 and HISS put its (+1/−1) level 0.3 eV under β-Ga₂O₃'s conduction edge. In dense amorphous InGaZnO₄ each method makes the lowest H⁺ stabler than the lowest H⁻ up to the conduction edge, in all eight cells, and in HSE06 no neutral atom was stable at any of 58 sites, as measured carriers and muons imply. A hydroxyl beside two trapped electrons, which was searched after that check, is stabler than the cell's lowest H⁺ at the edge in one of them in DD-PBE0 and HISS, and in none in r²SCAN or HSE06. With no bar set, H⁻'s filled level there (at the 50 or so sites where it stood out from the valence band) was on average 27% shallower in HSE06 than a measured state that grows with H but may be OH's, and 3 to 6% deeper in HISS and DD-PBE0. Five of hydrogen's harmonic wavenumbers in crystalline ZnO and In₂O₃ were 5.3% from measured ones in r²SCAN (root mean square, with the stretches' anharmonicity taken out), which just misses our bar of 5%. HSE06's gap of amorphous InGaZnO₄ is 21% under measured ones, and DD-PBE0's and HISS's are 8 to 9% over."], "members": [{"member": "cell 1, site 112", "note": "Its own metals are InZn.", "r²SCAN": -1.21, "HSE06": -0.95, "DD-PBE0": -0.52, "HISS": -0.44, "HSE06, relaxed": -0.92}, {"member": "cell 1, site 132", "note": "Its own metals are InZn2.", "r²SCAN": -1.12, "HSE06": -1.04, "DD-PBE0": -0.64, "HISS": -0.69, "HSE06, relaxed": -1.01}, {"member": "cell 1, site 73", "note": "Its own metals are InZn.", "r²SCAN": -1.18, "HSE06": -1.13, "DD-PBE0": -0.75, "HISS": -0.94, "HSE06, relaxed": -1.07}, {"member": "cell 1, site 81", "note": "Its own metals are InZn2.", "r²SCAN": -1.35, "HSE06": -1.21, "DD-PBE0": -0.81, "HISS": -0.88, "HSE06, relaxed": -1.17}, {"member": "cell 2, site 103", "note": "Its own metals are GaZn.", "r²SCAN": -0.94, "HSE06": -0.76, "DD-PBE0": -0.34, "HSE06, relaxed": -0.74}, {"member": "cell 2, site 115", "note": "Its own metals are In2Zn.", "r²SCAN": -0.94, "HSE06": -0.75, "DD-PBE0": -0.34, "HSE06, relaxed": -0.72}, {"member": "cell 2, site 126", "note": "Its own metals are In2Zn.", "HSE06": -0.4, "DD-PBE0": 0.0, "HISS": -0.1, "HSE06, relaxed": -0.37}, {"member": "cell 2, site 153", "note": "Its own metals are In2Zn.", "r²SCAN": -0.8, "HSE06": -0.61, "DD-PBE0": -0.2, "HISS": -0.29, "HSE06, relaxed": -0.57}, {"member": "cell 3, site 109", "note": "Its own metals are InZn2.", "r²SCAN": -0.93, "DD-PBE0": -0.38, "HISS": -0.5, "HSE06, relaxed": -0.72}, {"member": "cell 3, site 120", "note": "Its own metals are Zn3.", "r²SCAN": -1.06, "HSE06": -0.91, "DD-PBE0": -0.53, "HISS": -0.66, "HSE06, relaxed": -0.85}, {"member": "cell 3, site 122", "note": "Its own metals are GaZn2.", "r²SCAN": -0.7, "DD-PBE0": -0.12, "HISS": -0.19, "HSE06, relaxed": -0.46}, {"member": "cell 3, site 87", "note": "Its own metals are InGaZn.", "r²SCAN": -0.92, "HSE06": -0.74, "DD-PBE0": -0.35, "HSE06, relaxed": -0.68}, {"member": "cell 4, site 107", "note": "Its own metals are In2Zn.", "r²SCAN": -0.85, "HSE06": -0.63, "DD-PBE0": -0.23, "HISS": -0.31, "HSE06, relaxed": -0.6}, {"member": "cell 4, site 136", "note": "Its own metals are GaZn2.", "r²SCAN": -0.74, "DD-PBE0": -0.14, "HISS": -0.16, "HSE06, relaxed": -0.53}, {"member": "cell 4, site 83", "note": "Its own metals are GaZn.", "r²SCAN": -0.87, "HSE06": -0.69, "HISS": -0.28, "HSE06, relaxed": -0.64}, {"member": "cell 4, site 85", "note": "Its own metals are InZn2.", "r²SCAN": -0.76, "DD-PBE0": -0.16, "HISS": -0.25, "HSE06, relaxed": -0.52}, {"member": "cell 5, site 118", "note": "Its own metals are InGa.", "r²SCAN": -1.2, "HSE06": -1.0, "DD-PBE0": -0.57, "HISS": -0.62, "HSE06, relaxed": -0.98}, {"member": "cell 5, site 159", "note": "Its own metals are InZn2.", "r²SCAN": -0.95, "HSE06": -0.72, "DD-PBE0": -0.31, "HISS": -0.38, "HSE06, relaxed": -0.7}, {"member": "cell 5, site 79", "note": "Its own metals are InZn2.", "r²SCAN": -0.53, "HSE06": -0.33, "DD-PBE0": 0.09, "HISS": 0.05, "HSE06, relaxed": -0.3}, {"member": "cell 5, site 81", "note": "Its own metals are InZn2.", "r²SCAN": -0.95, "HSE06": -0.74, "DD-PBE0": -0.31, "HISS": -0.33, "HSE06, relaxed": -0.72}, {"member": "cell 6, site 116", "note": "Its own metals are In2Zn.", "r²SCAN": -0.95, "HSE06": -0.75, "DD-PBE0": -0.33, "HSE06, relaxed": -0.73}, {"member": "cell 6, site 120", "note": "Its own metals are InZn2.", "r²SCAN": -0.48, "HSE06": -0.29, "DD-PBE0": 0.1, "HISS": -0.02, "HSE06, relaxed": -0.27}, {"member": "cell 6, site 122", "note": "Its own metals are Zn3.", "r²SCAN": -1.06, "HSE06": -0.85, "DD-PBE0": -0.46, "HISS": -0.59, "HSE06, relaxed": -0.83}, {"member": "cell 6, site 156", "note": "Its own metals are GaZn.", "r²SCAN": -1.04, "HSE06": -0.87, "HISS": -0.57, "HSE06, relaxed": -0.84}, {"member": "cell 7, site 108", "note": "Its own metals are In2. Its defect led to a lower form of the cell.", "r²SCAN": -1.22, "HSE06": -0.99, "DD-PBE0": -0.58, "HISS": -0.67, "HSE06, relaxed": -0.94}, {"member": "cell 7, site 125", "note": "Its own metals are InGaZn.", "r²SCAN": -1.13, "HSE06": -0.91, "DD-PBE0": -0.48, "HISS": -0.53, "HSE06, relaxed": -0.88}, {"member": "cell 7, site 139", "note": "Its own metals are InGaZn.", "DD-PBE0": 0.16, "HISS": 0.11, "HSE06, relaxed": -0.23}, {"member": "cell 7, site 89", "note": "Its own metals are Zn3.", "r²SCAN": -0.89, "HSE06": -0.69, "HISS": -0.31, "HSE06, relaxed": -0.66}, {"member": "cell 8, site 121", "note": "Its own metals are InGa.", "r²SCAN": -1.03, "HSE06": -0.83, "DD-PBE0": -0.43, "HSE06, relaxed": -0.8}, {"member": "cell 8, site 130", "note": "Its own metals are In2Zn.", "r²SCAN": -0.95, "HSE06": -0.74, "DD-PBE0": -0.35, "HISS": -0.45}, {"member": "cell 8, site 133", "note": "Its own metals are InZn2.", "r²SCAN": -1.15, "HSE06": -1.03, "DD-PBE0": -0.65, "HISS": -0.76, "HSE06, relaxed": -0.99}, {"member": "cell 8, site 79", "note": "Its own metals are InGa.", "r²SCAN": -0.78, "HSE06": -0.58, "DD-PBE0": -0.18, "HISS": -0.27}]}, {"quantity": "the formation energy at charge −1, in eV", "methods_and_checks": ["Plane-wave PAW DFT, in periodic amorphous cells of about 72 metal atoms that a learned potential quenched and r²SCAN relaxed. r²SCAN found the structures, and the hybrids are single points there. DD-PBE0 has 1/ε∞ of exact exchange, and HISS is a double range-separated hybrid. \"HSE06, relaxed\" is no single point, but has each structure converged again in HSE06. At each charge DFT relaxed starting structures about the site, and for a full shell that stayed there a learned potential proposed more. The lowest form at the site was taken, which needn't be the lowest in the cell. Where hops were searched, it then settled, step by step, into any lower minimum that it reaches with its electrons kept, either over less than 0.2 eV or, if that minimum is no hop away, by a way no higher than its lowest hop. Values are for the settled form unless they say otherwise. H was searched throughout one sphere, of radius 3.5 Å about an O, so its forms lie at different places. At +1 it's a hydroxyl. At −1 it was searched as H⁻ on metal, and separately as a hydroxyl beside two electrons that metals trap within 4.2 Å of the H, and a level takes the lower of those in each method unless it says otherwise. That second search mostly began by drawing two metals together as the O between them made way. It had no learned potential, hops or settling, so how fast its form arises is unknown, and charge 0 wasn't started from it. A formation energy has the Fermi level at the conduction edge, counts O from ½O₂ and H from ½H₂ at rest, and has Kumagai and Oba's correction for a charge's images. A level (q/q′) is the Fermi level at which those charges tie. Levels are counted from the same method's conduction edge in the perfect cell, with its atoms at rest, so a negative one is in the gap and a positive one in the band. A site that has no such form, as one that traps nothing, has no value. From each method's conduction edge, 29 levels lay on average 0.57 eV higher in r²SCAN than in the RPA with G₀W₀'s edge, and 0.40 higher in HSE06 (19 and 14% of G₀W₀'s gap). DD-PBE0's and HISS's differed from the RPA's by 2 and 5% of it (root mean squares), though their gaps are 17% wider. In a larger sample r²SCAN's offset from the RPA was about 60% greater in Ga₂O₃ than in In-rich films, and HSE06's 35% (from seven and eight levels), so both probably understate a fall in levels with Ga. Shallow forms may ionise in a larger cell, and are commonest in films with little Ga. We found no measured thermodynamic level or formation energy of this defect in an amorphous film, so those and their trends with composition are unchecked. r²SCAN and HSE06 make H a shallow donor in crystalline ZnO, In₂O₃ and β-Ga₂O₃, as H or muonium is observed to be, while DD-PBE0 and HISS put its (+1/−1) level 0.3 eV under β-Ga₂O₃'s conduction edge. In dense amorphous InGaZnO₄ each method makes the lowest H⁺ stabler than the lowest H⁻ up to the conduction edge, in all eight cells, and in HSE06 no neutral atom was stable at any of 58 sites, as measured carriers and muons imply. A hydroxyl beside two trapped electrons, which was searched after that check, is stabler than the cell's lowest H⁺ at the edge in one of them in DD-PBE0 and HISS, and in none in r²SCAN or HSE06. With no bar set, H⁻'s filled level there (at the 50 or so sites where it stood out from the valence band) was on average 27% shallower in HSE06 than a measured state that grows with H but may be OH's, and 3 to 6% deeper in HISS and DD-PBE0. Five of hydrogen's harmonic wavenumbers in crystalline ZnO and In₂O₃ were 5.3% from measured ones in r²SCAN (root mean square, with the stretches' anharmonicity taken out), which just misses our bar of 5%. HSE06's gap of amorphous InGaZnO₄ is 21% under measured ones, and DD-PBE0's and HISS's are 8 to 9% over."], "members": [{"member": "cell 1, site 112", "r²SCAN": 0.11, "HSE06": -0.09, "DD-PBE0": -0.46, "HISS": -0.12}, {"member": "cell 1, site 132", "r²SCAN": 1.11, "HSE06": 0.98, "HSE06, relaxed": 0.94}, {"member": "cell 1, site 73", "HSE06": 0.3, "DD-PBE0": -0.08}, {"member": "cell 1, site 81", "r²SCAN": 1.26, "HSE06": 1.1, "HISS": 0.94, "HSE06, relaxed": 1.02}, {"member": "cell 2, site 103", "note": "Its trapped form is shallow in r²SCAN.", "r²SCAN": 0.84, "HSE06": 0.73, "DD-PBE0": 0.36, "HISS": 0.72, "HSE06, relaxed": 0.68}, {"member": "cell 2, site 115", "r²SCAN": 0.07, "HSE06": -0.1, "DD-PBE0": -0.48, "HISS": -0.28}, {"member": "cell 2, site 126", "r²SCAN": 0.21, "HSE06": 0.05, "DD-PBE0": -0.35, "HSE06, relaxed": 0.03}, {"member": "cell 2, site 153", "r²SCAN": 0.8, "HSE06": 0.58, "DD-PBE0": 0.2, "HISS": 0.38}, {"member": "cell 3, site 109", "note": "Its trapped form is shallow in r²SCAN.", "r²SCAN": 1.54, "HSE06": 1.38, "DD-PBE0": 1.01, "HISS": 1.08, "HSE06, relaxed": 1.35}, {"member": "cell 3, site 120", "note": "Its trapped form is shallow in r²SCAN.", "r²SCAN": 1.1, "HSE06": 0.86, "HSE06, relaxed": 0.82}, {"member": "cell 3, site 122", "note": "Its trapped form is shallow in r²SCAN.", "r²SCAN": 0.75, "HSE06": 0.57, "DD-PBE0": 0.18, "HSE06, relaxed": 0.53}, {"member": "cell 3, site 87", "note": "Its trapped form is shallow in r²SCAN.", "r²SCAN": 0.98, "HSE06": 0.8, "DD-PBE0": 0.42, "HISS": 0.63, "HSE06, relaxed": 0.76}, {"member": "cell 4, site 107", "note": "Its trapped form is shallow in r²SCAN.", "HISS": 0.02, "HSE06, relaxed": 0.2}, {"member": "cell 4, site 136", "r²SCAN": 0.12, "HSE06": -0.17, "HISS": -0.35, "HSE06, relaxed": -0.21}, {"member": "cell 4, site 83", "r²SCAN": 0.31, "HSE06": 0.05, "DD-PBE0": -0.34, "HISS": -0.17, "HSE06, relaxed": -0.02}, {"member": "cell 4, site 85", "r²SCAN": 0.29, "HSE06": 0.05, "DD-PBE0": -0.37, "HISS": -0.29, "HSE06, relaxed": 0.0}, {"member": "cell 5, site 118", "note": "Its trapped form is shallow in r²SCAN.", "r²SCAN": 0.81, "DD-PBE0": 0.18, "HISS": 0.41, "HSE06, relaxed": 0.52}, {"member": "cell 5, site 159", "note": "Its trapped form is shallow in r²SCAN.", "r²SCAN": 0.88, "HSE06": 0.75, "DD-PBE0": 0.42, "HISS": 0.72, "HSE06, relaxed": 0.67}, {"member": "cell 5, site 79", "r²SCAN": 1.02, "HSE06": 0.9, "DD-PBE0": 0.48, "HSE06, relaxed": 0.86}, {"member": "cell 5, site 81", "note": "Its trapped form is shallow in r²SCAN.", "r²SCAN": 1.15, "HSE06": 0.99, "HISS": 0.62, "HSE06, relaxed": 0.96}, {"member": "cell 6, site 116", "note": "Its trapped form is shallow in r²SCAN.", "r²SCAN": 0.6, "HSE06": 0.45, "DD-PBE0": 0.1, "HISS": 0.4, "HSE06, relaxed": 0.41}, {"member": "cell 6, site 120", "r²SCAN": 1.11, "HSE06": 0.89, "DD-PBE0": 0.5, "HISS": 0.67, "HSE06, relaxed": 0.87}, {"member": "cell 6, site 122", "r²SCAN": 0.37, "HSE06": 0.06, "DD-PBE0": -0.34, "HISS": -0.21, "HSE06, relaxed": 0.03}, {"member": "cell 6, site 156", "r²SCAN": 0.9, "HSE06": 0.7, "DD-PBE0": 0.32, "HISS": 0.52, "HSE06, relaxed": 0.67}, {"member": "cell 7, site 108", "note": "Its defect led to a lower form of the cell.", "r²SCAN": 0.93, "HSE06": 0.94, "DD-PBE0": 0.59, "HSE06, relaxed": 0.89}, {"member": "cell 7, site 125", "r²SCAN": 0.3, "HSE06": 0.08, "DD-PBE0": -0.34, "HSE06, relaxed": 0.03}, {"member": "cell 7, site 139", "r²SCAN": 0.85, "HSE06": 0.67, "DD-PBE0": 0.25, "HISS": 0.32, "HSE06, relaxed": 0.64}, {"member": "cell 7, site 89", "note": "Its trapped form is shallow in r²SCAN.", "r²SCAN": 0.33, "HSE06": 0.09, "DD-PBE0": -0.3, "HISS": -0.1, "HSE06, relaxed": 0.06}, {"member": "cell 8, site 121", "note": "Its trapped form is shallow in r²SCAN.", "r²SCAN": 1.01, "DD-PBE0": 0.31, "HISS": 0.45, "HSE06, relaxed": 0.69}, {"member": "cell 8, site 130", "note": "Its trapped form is shallow in r²SCAN.", "r²SCAN": -0.06, "HSE06": -0.21, "DD-PBE0": -0.58, "HISS": -0.34, "HSE06, relaxed": -0.25}, {"member": "cell 8, site 133", "note": "Its trapped form is shallow in r²SCAN.", "r²SCAN": 0.43, "HSE06": 0.32, "DD-PBE0": -0.03, "HISS": 0.29, "HSE06, relaxed": 0.28}, {"member": "cell 8, site 79", "r²SCAN": 0.98, "HSE06": 0.82, "DD-PBE0": 0.43, "HISS": 0.65, "HSE06, relaxed": 0.79}]}, {"quantity": "the level (+1/−1) from the conduction edge with H⁻ alone at −1, in eV", "methods_and_checks": ["Plane-wave PAW DFT, in periodic amorphous cells of about 72 metal atoms that a learned potential quenched and r²SCAN relaxed. r²SCAN found the structures, and the hybrids are single points there. DD-PBE0 has 1/ε∞ of exact exchange, and HISS is a double range-separated hybrid. \"HSE06, relaxed\" is no single point, but has each structure converged again in HSE06. At each charge DFT relaxed starting structures about the site, and for a full shell that stayed there a learned potential proposed more. The lowest form at the site was taken, which needn't be the lowest in the cell. Where hops were searched, it then settled, step by step, into any lower minimum that it reaches with its electrons kept, either over less than 0.2 eV or, if that minimum is no hop away, by a way no higher than its lowest hop. Values are for the settled form unless they say otherwise. H was searched throughout one sphere, of radius 3.5 Å about an O, so its forms lie at different places. At +1 it's a hydroxyl. At −1 it was searched as H⁻ on metal, and separately as a hydroxyl beside two electrons that metals trap within 4.2 Å of the H, and a level takes the lower of those in each method unless it says otherwise. That second search mostly began by drawing two metals together as the O between them made way. It had no learned potential, hops or settling, so how fast its form arises is unknown, and charge 0 wasn't started from it. A formation energy has the Fermi level at the conduction edge, counts O from ½O₂ and H from ½H₂ at rest, and has Kumagai and Oba's correction for a charge's images. A level (q/q′) is the Fermi level at which those charges tie. Levels are counted from the same method's conduction edge in the perfect cell, with its atoms at rest, so a negative one is in the gap and a positive one in the band. A site that has no such form, as one that traps nothing, has no value. From each method's conduction edge, 29 levels lay on average 0.57 eV higher in r²SCAN than in the RPA with G₀W₀'s edge, and 0.40 higher in HSE06 (19 and 14% of G₀W₀'s gap). DD-PBE0's and HISS's differed from the RPA's by 2 and 5% of it (root mean squares), though their gaps are 17% wider. In a larger sample r²SCAN's offset from the RPA was about 60% greater in Ga₂O₃ than in In-rich films, and HSE06's 35% (from seven and eight levels), so both probably understate a fall in levels with Ga. Shallow forms may ionise in a larger cell, and are commonest in films with little Ga. We found no measured thermodynamic level or formation energy of this defect in an amorphous film, so those and their trends with composition are unchecked. r²SCAN and HSE06 make H a shallow donor in crystalline ZnO, In₂O₃ and β-Ga₂O₃, as H or muonium is observed to be, while DD-PBE0 and HISS put its (+1/−1) level 0.3 eV under β-Ga₂O₃'s conduction edge. In dense amorphous InGaZnO₄ each method makes the lowest H⁺ stabler than the lowest H⁻ up to the conduction edge, in all eight cells, and in HSE06 no neutral atom was stable at any of 58 sites, as measured carriers and muons imply. A hydroxyl beside two trapped electrons, which was searched after that check, is stabler than the cell's lowest H⁺ at the edge in one of them in DD-PBE0 and HISS, and in none in r²SCAN or HSE06. With no bar set, H⁻'s filled level there (at the 50 or so sites where it stood out from the valence band) was on average 27% shallower in HSE06 than a measured state that grows with H but may be OH's, and 3 to 6% deeper in HISS and DD-PBE0. Five of hydrogen's harmonic wavenumbers in crystalline ZnO and In₂O₃ were 5.3% from measured ones in r²SCAN (root mean square, with the stretches' anharmonicity taken out), which just misses our bar of 5%. HSE06's gap of amorphous InGaZnO₄ is 21% under measured ones, and DD-PBE0's and HISS's are 8 to 9% over."], "members": [{"member": "cell 1, site 112", "r²SCAN": 1.0, "HSE06": 0.78, "DD-PBE0": 0.34, "HISS": 0.33, "HSE06, relaxed": 0.73}, {"member": "cell 1, site 132", "r²SCAN": 1.12, "HSE06": 1.01, "DD-PBE0": 0.6, "HISS": 0.73, "HSE06, relaxed": 0.98}, {"member": "cell 1, site 73", "r²SCAN": 1.16, "HSE06": 1.03, "DD-PBE0": 0.63, "HISS": 0.76, "HSE06, relaxed": 0.99}, {"member": "cell 1, site 81", "r²SCAN": 1.42, "HSE06": 1.27, "DD-PBE0": 0.86, "HISS": 0.94, "HSE06, relaxed": 1.23}, {"member": "cell 2, site 103", "r²SCAN": 1.06, "HSE06": 0.94, "DD-PBE0": 0.53, "HISS": 0.65, "HSE06, relaxed": 0.92}, {"member": "cell 2, site 115", "r²SCAN": 1.01, "HSE06": 0.86, "DD-PBE0": 0.45, "HSE06, relaxed": 0.83}, {"member": "cell 2, site 126", "r²SCAN": 0.72, "HSE06": 0.52, "DD-PBE0": 0.09, "HISS": 0.1}, {"member": "cell 2, site 153", "r²SCAN": 1.06, "HSE06": 0.86, "DD-PBE0": 0.44, "HISS": 0.46, "HSE06, relaxed": 0.83}, {"member": "cell 3, site 109", "r²SCAN": 1.31, "HSE06": 1.14, "DD-PBE0": 0.73, "HISS": 0.79, "HSE06, relaxed": 1.1}, {"member": "cell 3, site 120", "r²SCAN": 1.2, "HSE06": 1.01, "DD-PBE0": 0.58, "HISS": 0.61, "HSE06, relaxed": 0.96}, {"member": "cell 3, site 122", "r²SCAN": 0.9, "HSE06": 0.76, "DD-PBE0": 0.34, "HISS": 0.36, "HSE06, relaxed": 0.72}, {"member": "cell 3, site 87", "r²SCAN": 1.31, "HSE06": 1.16, "DD-PBE0": 0.76, "HISS": 0.86, "HSE06, relaxed": 1.12}, {"member": "cell 4, site 107", "r²SCAN": 0.95, "HSE06": 0.68, "DD-PBE0": 0.25, "HISS": 0.24, "HSE06, relaxed": 0.64}, {"member": "cell 4, site 136", "HSE06": 0.62, "DD-PBE0": 0.2, "HISS": 0.29, "HSE06, relaxed": 0.58}, {"member": "cell 4, site 83", "r²SCAN": 0.97, "HSE06": 0.8, "DD-PBE0": 0.38, "HISS": 0.45, "HSE06, relaxed": 0.76}, {"member": "cell 4, site 85", "r²SCAN": 0.79, "HSE06": 0.59, "DD-PBE0": 0.17, "HISS": 0.23}, {"member": "cell 5, site 118", "r²SCAN": 1.09, "HSE06": 0.9, "HISS": 0.53, "HSE06, relaxed": 0.88}, {"member": "cell 5, site 159", "r²SCAN": 1.14, "HSE06": 0.95, "HISS": 0.65, "HSE06, relaxed": 0.92}, {"member": "cell 5, site 79", "r²SCAN": 0.78, "HSE06": 0.61, "DD-PBE0": 0.2, "HSE06, relaxed": 0.58}, {"member": "cell 5, site 81", "r²SCAN": 1.08, "HSE06": 0.87, "DD-PBE0": 0.43, "HISS": 0.48, "HSE06, relaxed": 0.84}, {"member": "cell 6, site 116", "r²SCAN": 1.05, "HSE06": 0.87, "DD-PBE0": 0.45, "HSE06, relaxed": 0.84}, {"member": "cell 6, site 120", "r²SCAN": 0.99, "HSE06": 0.84, "DD-PBE0": 0.44, "HISS": 0.57, "HSE06, relaxed": 0.81}, {"member": "cell 6, site 122", "r²SCAN": 0.9, "HSE06": 0.7, "DD-PBE0": 0.29, "HISS": 0.36, "HSE06, relaxed": 0.67}, {"member": "cell 6, site 156", "r²SCAN": 1.16, "HSE06": 0.99, "DD-PBE0": 0.57, "HISS": 0.64, "HSE06, relaxed": 0.96}, {"member": "cell 7, site 108", "note": "Its defect led to a lower form of the cell.", "r²SCAN": 1.27, "HSE06": 1.07, "DD-PBE0": 0.65, "HISS": 0.69, "HSE06, relaxed": 1.03}, {"member": "cell 7, site 125", "r²SCAN": 0.96, "DD-PBE0": 0.34, "HISS": 0.37, "HSE06, relaxed": 0.74}, {"member": "cell 7, site 139", "r²SCAN": 0.68, "HSE06": 0.46, "DD-PBE0": 0.04, "HISS": 0.11, "HSE06, relaxed": 0.43}, {"member": "cell 7, site 89", "r²SCAN": 0.86, "HSE06": 0.67, "DD-PBE0": 0.25, "HISS": 0.31, "HSE06, relaxed": 0.65}, {"member": "cell 8, site 121", "r²SCAN": 1.18, "HSE06": 1.01, "DD-PBE0": 0.59, "HISS": 0.67, "HSE06, relaxed": 0.98}, {"member": "cell 8, site 130", "r²SCAN": 1.15, "HSE06": 1.02, "DD-PBE0": 0.62, "HISS": 0.75, "HSE06, relaxed": 0.99}, {"member": "cell 8, site 133", "r²SCAN": 1.24, "HSE06": 1.1, "DD-PBE0": 0.69, "HISS": 0.78, "HSE06, relaxed": 1.06}, {"member": "cell 8, site 79", "r²SCAN": 0.93, "HSE06": 0.78, "DD-PBE0": 0.37, "HISS": 0.48, "HSE06, relaxed": 0.75}]}, {"quantity": "the formation energy at charge −1 with H⁻ alone, in eV", "methods_and_checks": ["Plane-wave PAW DFT, in periodic amorphous cells of about 72 metal atoms that a learned potential quenched and r²SCAN relaxed. r²SCAN found the structures, and the hybrids are single points there. DD-PBE0 has 1/ε∞ of exact exchange, and HISS is a double range-separated hybrid. \"HSE06, relaxed\" is no single point, but has each structure converged again in HSE06. At each charge DFT relaxed starting structures about the site, and for a full shell that stayed there a learned potential proposed more. The lowest form at the site was taken, which needn't be the lowest in the cell. Where hops were searched, it then settled, step by step, into any lower minimum that it reaches with its electrons kept, either over less than 0.2 eV or, if that minimum is no hop away, by a way no higher than its lowest hop. Values are for the settled form unless they say otherwise. H was searched throughout one sphere, of radius 3.5 Å about an O, so its forms lie at different places. At +1 it's a hydroxyl. At −1 it was searched as H⁻ on metal, and separately as a hydroxyl beside two electrons that metals trap within 4.2 Å of the H, and a level takes the lower of those in each method unless it says otherwise. That second search mostly began by drawing two metals together as the O between them made way. It had no learned potential, hops or settling, so how fast its form arises is unknown, and charge 0 wasn't started from it. A formation energy has the Fermi level at the conduction edge, counts O from ½O₂ and H from ½H₂ at rest, and has Kumagai and Oba's correction for a charge's images. A level (q/q′) is the Fermi level at which those charges tie. Levels are counted from the same method's conduction edge in the perfect cell, with its atoms at rest, so a negative one is in the gap and a positive one in the band. A site that has no such form, as one that traps nothing, has no value. From each method's conduction edge, 29 levels lay on average 0.57 eV higher in r²SCAN than in the RPA with G₀W₀'s edge, and 0.40 higher in HSE06 (19 and 14% of G₀W₀'s gap). DD-PBE0's and HISS's differed from the RPA's by 2 and 5% of it (root mean squares), though their gaps are 17% wider. In a larger sample r²SCAN's offset from the RPA was about 60% greater in Ga₂O₃ than in In-rich films, and HSE06's 35% (from seven and eight levels), so both probably understate a fall in levels with Ga. Shallow forms may ionise in a larger cell, and are commonest in films with little Ga. We found no measured thermodynamic level or formation energy of this defect in an amorphous film, so those and their trends with composition are unchecked. r²SCAN and HSE06 make H a shallow donor in crystalline ZnO, In₂O₃ and β-Ga₂O₃, as H or muonium is observed to be, while DD-PBE0 and HISS put its (+1/−1) level 0.3 eV under β-Ga₂O₃'s conduction edge. In dense amorphous InGaZnO₄ each method makes the lowest H⁺ stabler than the lowest H⁻ up to the conduction edge, in all eight cells, and in HSE06 no neutral atom was stable at any of 58 sites, as measured carriers and muons imply. A hydroxyl beside two trapped electrons, which was searched after that check, is stabler than the cell's lowest H⁺ at the edge in one of them in DD-PBE0 and HISS, and in none in r²SCAN or HSE06. With no bar set, H⁻'s filled level there (at the 50 or so sites where it stood out from the valence band) was on average 27% shallower in HSE06 than a measured state that grows with H but may be OH's, and 3 to 6% deeper in HISS and DD-PBE0. Five of hydrogen's harmonic wavenumbers in crystalline ZnO and In₂O₃ were 5.3% from measured ones in r²SCAN (root mean square, with the stretches' anharmonicity taken out), which just misses our bar of 5%. HSE06's gap of amorphous InGaZnO₄ is 21% under measured ones, and DD-PBE0's and HISS's are 8 to 9% over."], "members": [{"member": "cell 1, site 112", "note": "Its own metals are GaZn.", "r²SCAN": 0.78, "HSE06": 0.6, "DD-PBE0": 0.17, "HISS": 0.21}, {"member": "cell 1, site 132", "note": "Its own metals are GaZn.", "r²SCAN": 1.11, "HSE06": 0.98, "HSE06, relaxed": 0.94}, {"member": "cell 1, site 73", "note": "Its own metals are InZn.", "r²SCAN": 1.13, "HSE06": 0.94, "HISS": 0.58, "HSE06, relaxed": 0.91}, {"member": "cell 1, site 81", "note": "Its own metals are GaZn.", "r²SCAN": 1.49, "HSE06": 1.33, "DD-PBE0": 0.9, "HISS": 1.01, "HSE06, relaxed": 1.3}, {"member": "cell 2, site 103", "note": "Its own metals are InGa.", "r²SCAN": 1.18, "HSE06": 1.12, "HISS": 0.83, "HSE06, relaxed": 1.1}, {"member": "cell 2, site 115", "note": "Its own metals are Zn2.", "r²SCAN": 1.08, "HSE06": 0.97, "DD-PBE0": 0.57, "HISS": 0.72, "HSE06, relaxed": 0.94}, {"member": "cell 2, site 126", "note": "Its own metals are InZn.", "r²SCAN": 0.88, "HSE06": 0.64, "DD-PBE0": 0.18, "HISS": 0.1, "HSE06, relaxed": 0.61}, {"member": "cell 2, site 153", "note": "Its own metals are In2.", "r²SCAN": 1.31, "HSE06": 1.12, "DD-PBE0": 0.67, "HISS": 0.63, "HSE06, relaxed": 1.09}, {"member": "cell 3, site 109", "note": "Its own metals are GaZn.", "r²SCAN": 1.68, "HSE06": 1.5, "DD-PBE0": 1.07, "HISS": 1.08, "HSE06, relaxed": 1.48}, {"member": "cell 3, site 120", "note": "Its own metals are InZn.", "r²SCAN": 1.35, "HSE06": 1.1, "DD-PBE0": 0.64, "HSE06, relaxed": 1.07}, {"member": "cell 3, site 122", "note": "Its own metals are InZn.", "r²SCAN": 1.1, "HSE06": 1.01, "DD-PBE0": 0.57, "HSE06, relaxed": 0.98}, {"member": "cell 3, site 87", "note": "Its own metals are InZn.", "r²SCAN": 1.7, "HSE06": 1.59, "DD-PBE0": 1.17, "HISS": 1.24, "HSE06, relaxed": 1.56}, {"member": "cell 4, site 107", "note": "Its own metals are In2Zn.", "r²SCAN": 1.04, "HSE06": 0.73, "HISS": 0.17, "HSE06, relaxed": 0.69}, {"member": "cell 4, site 136", "note": "Its own metals are InZn.", "r²SCAN": 0.79, "HSE06": 0.68, "DD-PBE0": 0.27, "HISS": 0.42, "HSE06, relaxed": 0.64}, {"member": "cell 4, site 83", "note": "Its own metals are Zn2.", "r²SCAN": 1.07, "HSE06": 0.92, "DD-PBE0": 0.5, "HISS": 0.61, "HSE06, relaxed": 0.88}, {"member": "cell 4, site 85", "note": "Its own metals are InZn2.", "r²SCAN": 0.81, "HSE06": 0.62, "DD-PBE0": 0.18, "HISS": 0.21, "HSE06, relaxed": 0.58}, {"member": "cell 5, site 118", "note": "Its own metals are InZn.", "r²SCAN": 0.99, "HSE06": 0.8, "DD-PBE0": 0.38, "HISS": 0.44, "HSE06, relaxed": 0.78}, {"member": "cell 5, site 159", "note": "Its own metals are InGa.", "r²SCAN": 1.33, "HSE06": 1.18, "DD-PBE0": 0.79, "HISS": 0.92, "HSE06, relaxed": 1.15}, {"member": "cell 5, site 79", "note": "Its own metals are InZn.", "r²SCAN": 1.02, "HSE06": 0.9, "DD-PBE0": 0.48, "HSE06, relaxed": 0.86}, {"member": "cell 5, site 81", "note": "Its own metals are InGaZn.", "r²SCAN": 1.22, "HSE06": 0.99, "HISS": 0.62, "HSE06, relaxed": 0.97}, {"member": "cell 6, site 116", "note": "Its own metals are Zn2.", "r²SCAN": 1.14, "HSE06": 0.99, "HISS": 0.63, "HSE06, relaxed": 0.95}, {"member": "cell 6, site 120", "note": "Its own metals are InZn.", "r²SCAN": 1.49, "HSE06": 1.39, "DD-PBE0": 0.98, "HISS": 1.13, "HSE06, relaxed": 1.35}, {"member": "cell 6, site 122", "note": "Its own metals are Zn2.", "r²SCAN": 0.75, "DD-PBE0": 0.12}, {"member": "cell 6, site 156", "note": "Its own metals are InGa.", "r²SCAN": 1.28, "HSE06": 1.1, "DD-PBE0": 0.66, "HISS": 0.7, "HSE06, relaxed": 1.07}, {"member": "cell 7, site 108", "note": "Its own metals are GaZn. Its defect led to a lower form of the cell.", "r²SCAN": 1.31, "HSE06": 1.15, "DD-PBE0": 0.72, "HSE06, relaxed": 1.12}, {"member": "cell 7, site 125", "note": "Its own metals are GaZn.", "r²SCAN": 0.79, "HSE06": 0.63, "DD-PBE0": 0.19, "HSE06, relaxed": 0.6}, {"member": "cell 7, site 139", "note": "Its own metals are InZn.", "r²SCAN": 0.85, "HSE06": 0.67, "DD-PBE0": 0.25, "HISS": 0.32, "HSE06, relaxed": 0.64}, {"member": "cell 7, site 89", "note": "Its own metals are Zn2.", "r²SCAN": 0.82, "HSE06": 0.66, "DD-PBE0": 0.24, "HISS": 0.3, "HSE06, relaxed": 0.63}, {"member": "cell 8, site 121", "note": "Its own metals are GaZn.", "r²SCAN": 1.34, "HSE06": 1.19, "DD-PBE0": 0.76, "HISS": 0.79, "HSE06, relaxed": 1.15}, {"member": "cell 8, site 130", "note": "Its own metals are GaZn.", "r²SCAN": 1.36, "HSE06": 1.29, "DD-PBE0": 0.89, "HISS": 1.05, "HSE06, relaxed": 1.26}, {"member": "cell 8, site 133", "note": "Its own metals are Zn2.", "r²SCAN": 1.34, "HSE06": 1.17, "DD-PBE0": 0.74, "HISS": 0.8, "HSE06, relaxed": 1.14}, {"member": "cell 8, site 79", "note": "Its own metals are InGa.", "r²SCAN": 1.07, "HSE06": 0.98, "DD-PBE0": 0.57, "HISS": 0.68, "HSE06, relaxed": 0.95}]}, {"quantity": "the energy at charge −1 of the hydroxyl beside trapped electrons, over H⁻'s, in eV", "methods_and_checks": ["Plane-wave PAW DFT, in periodic amorphous cells of about 72 metal atoms that a learned potential quenched and r²SCAN relaxed. r²SCAN found the structures, and the hybrids are single points there. DD-PBE0 has 1/ε∞ of exact exchange, and HISS is a double range-separated hybrid. \"HSE06, relaxed\" is no single point, but has each structure converged again in HSE06. At each charge DFT relaxed starting structures about the site, and for a full shell that stayed there a learned potential proposed more. The lowest form at the site was taken, which needn't be the lowest in the cell. Where hops were searched, it then settled, step by step, into any lower minimum that it reaches with its electrons kept, either over less than 0.2 eV or, if that minimum is no hop away, by a way no higher than its lowest hop. Values are for the settled form unless they say otherwise. H was searched throughout one sphere, of radius 3.5 Å about an O, so its forms lie at different places. At +1 it's a hydroxyl. At −1 it was searched as H⁻ on metal, and separately as a hydroxyl beside two electrons that metals trap within 4.2 Å of the H, and a level takes the lower of those in each method unless it says otherwise. That second search mostly began by drawing two metals together as the O between them made way. It had no learned potential, hops or settling, so how fast its form arises is unknown, and charge 0 wasn't started from it. A formation energy has the Fermi level at the conduction edge, counts O from ½O₂ and H from ½H₂ at rest, and has Kumagai and Oba's correction for a charge's images. A level (q/q′) is the Fermi level at which those charges tie. Levels are counted from the same method's conduction edge in the perfect cell, with its atoms at rest, so a negative one is in the gap and a positive one in the band. A site that has no such form, as one that traps nothing, has no value. From each method's conduction edge, 29 levels lay on average 0.57 eV higher in r²SCAN than in the RPA with G₀W₀'s edge, and 0.40 higher in HSE06 (19 and 14% of G₀W₀'s gap). DD-PBE0's and HISS's differed from the RPA's by 2 and 5% of it (root mean squares), though their gaps are 17% wider. In a larger sample r²SCAN's offset from the RPA was about 60% greater in Ga₂O₃ than in In-rich films, and HSE06's 35% (from seven and eight levels), so both probably understate a fall in levels with Ga. Shallow forms may ionise in a larger cell, and are commonest in films with little Ga. We found no measured thermodynamic level or formation energy of this defect in an amorphous film, so those and their trends with composition are unchecked. r²SCAN and HSE06 make H a shallow donor in crystalline ZnO, In₂O₃ and β-Ga₂O₃, as H or muonium is observed to be, while DD-PBE0 and HISS put its (+1/−1) level 0.3 eV under β-Ga₂O₃'s conduction edge. In dense amorphous InGaZnO₄ each method makes the lowest H⁺ stabler than the lowest H⁻ up to the conduction edge, in all eight cells, and in HSE06 no neutral atom was stable at any of 58 sites, as measured carriers and muons imply. A hydroxyl beside two trapped electrons, which was searched after that check, is stabler than the cell's lowest H⁺ at the edge in one of them in DD-PBE0 and HISS, and in none in r²SCAN or HSE06. With no bar set, H⁻'s filled level there (at the 50 or so sites where it stood out from the valence band) was on average 27% shallower in HSE06 than a measured state that grows with H but may be OH's, and 3 to 6% deeper in HISS and DD-PBE0. Five of hydrogen's harmonic wavenumbers in crystalline ZnO and In₂O₃ were 5.3% from measured ones in r²SCAN (root mean square, with the stretches' anharmonicity taken out), which just misses our bar of 5%. HSE06's gap of amorphous InGaZnO₄ is 21% under measured ones, and DD-PBE0's and HISS's are 8 to 9% over."], "members": [{"member": "cell 1, site 112", "r²SCAN": -0.67, "HSE06": -0.69, "DD-PBE0": -0.62, "HISS": -0.33}, {"member": "cell 1, site 132", "note": "Its trapped form is shallow in r²SCAN.", "r²SCAN": 0.02, "HSE06": 0.05, "DD-PBE0": 0.11, "HSE06, relaxed": 0.04}, {"member": "cell 1, site 73", "r²SCAN": -0.57, "HSE06": -0.65, "DD-PBE0": -0.6, "HISS": -0.43, "HSE06, relaxed": -0.65}, {"member": "cell 1, site 81", "r²SCAN": -0.23, "HSE06": -0.23, "DD-PBE0": -0.19, "HISS": -0.08, "HSE06, relaxed": -0.28}, {"member": "cell 2, site 103", "note": "Its trapped form is shallow in r²SCAN.", "r²SCAN": -0.35, "HSE06": -0.4, "DD-PBE0": -0.35, "HISS": -0.11, "HSE06, relaxed": -0.43}, {"member": "cell 2, site 115", "r²SCAN": -1.02, "HSE06": -1.06, "DD-PBE0": -1.05, "HISS": -1.0, "HSE06, relaxed": -1.07}, {"member": "cell 2, site 126", "r²SCAN": -0.67, "HSE06": -0.58, "DD-PBE0": -0.52, "HISS": -0.32, "HSE06, relaxed": -0.57}, {"member": "cell 2, site 153", "HISS": -0.25}, {"member": "cell 3, site 109", "note": "Its trapped form is shallow in r²SCAN.", "r²SCAN": -0.14, "HSE06": -0.12, "DD-PBE0": -0.06, "HISS": 0.18}, {"member": "cell 3, site 120", "note": "Its trapped form is shallow in r²SCAN.", "r²SCAN": -0.24, "HSE06": -0.24, "DD-PBE0": -0.17, "HISS": 0.05, "HSE06, relaxed": -0.25}, {"member": "cell 3, site 122", "note": "Its trapped form is shallow in r²SCAN.", "r²SCAN": -0.36, "HSE06": -0.44, "DD-PBE0": -0.38, "HSE06, relaxed": -0.45}, {"member": "cell 3, site 87", "note": "Its trapped form is shallow in r²SCAN.", "r²SCAN": -0.72, "HSE06": -0.79, "DD-PBE0": -0.75, "HISS": -0.61, "HSE06, relaxed": -0.8}, {"member": "cell 4, site 107", "note": "Its trapped form is shallow in r²SCAN."}, {"member": "cell 4, site 136", "r²SCAN": -0.67, "HSE06": -0.85, "DD-PBE0": -0.82, "HISS": -0.78, "HSE06, relaxed": -0.85}, {"member": "cell 4, site 83", "r²SCAN": -0.76, "HSE06": -0.87, "DD-PBE0": -0.83, "HSE06, relaxed": -0.89}, {"member": "cell 4, site 85", "r²SCAN": -0.52, "HSE06": -0.57, "HISS": -0.5, "HSE06, relaxed": -0.59}, {"member": "cell 5, site 118", "note": "Its trapped form is shallow in r²SCAN.", "r²SCAN": -0.18, "HSE06": -0.24, "DD-PBE0": -0.2, "HISS": -0.02, "HSE06, relaxed": -0.25}, {"member": "cell 5, site 159", "note": "Its trapped form is shallow in r²SCAN.", "r²SCAN": -0.45, "HSE06": -0.43, "DD-PBE0": -0.37, "HISS": -0.2, "HSE06, relaxed": -0.48}, {"member": "cell 5, site 79", "note": "Its trapped form is shallow in r²SCAN.", "r²SCAN": 0.11, "HSE06": 0.18, "DD-PBE0": 0.28, "HISS": 0.57, "HSE06, relaxed": 0.16}, {"member": "cell 5, site 81", "note": "Its trapped form is shallow in r²SCAN.", "r²SCAN": -0.06, "HSE06": 0.0, "DD-PBE0": 0.06, "HSE06, relaxed": 0.0}, {"member": "cell 6, site 116", "note": "Its trapped form is shallow in r²SCAN.", "HISS": -0.24}, {"member": "cell 6, site 120", "r²SCAN": -0.38, "HSE06": -0.5, "DD-PBE0": -0.48, "HISS": -0.46}, {"member": "cell 6, site 122", "r²SCAN": -0.38, "HSE06": -0.48, "DD-PBE0": -0.46, "HISS": -0.34, "HSE06, relaxed": -0.48}, {"member": "cell 6, site 156", "r²SCAN": -0.38, "DD-PBE0": -0.34, "HISS": -0.18, "HSE06, relaxed": -0.4}, {"member": "cell 7, site 108", "note": "Its defect led to a lower form of the cell.", "r²SCAN": -0.38, "HSE06": -0.2, "HISS": 0.2, "HSE06, relaxed": -0.23}, {"member": "cell 7, site 125", "DD-PBE0": -0.53, "HSE06, relaxed": -0.57}, {"member": "cell 7, site 139", "note": "Its trapped form is shallow in r²SCAN.", "r²SCAN": 0.03, "HSE06": 0.08, "DD-PBE0": 0.18, "HISS": 0.48, "HSE06, relaxed": 0.02}, {"member": "cell 7, site 89", "note": "Its trapped form is shallow in r²SCAN.", "r²SCAN": -0.5, "HSE06": -0.57, "DD-PBE0": -0.53, "HISS": -0.4, "HSE06, relaxed": -0.58}, {"member": "cell 8, site 121", "note": "Its trapped form is shallow in r²SCAN.", "r²SCAN": -0.33, "DD-PBE0": -0.45, "HISS": -0.34, "HSE06, relaxed": -0.46}, {"member": "cell 8, site 130", "note": "Its trapped form is shallow in r²SCAN.", "r²SCAN": -1.41, "HSE06": -1.5, "DD-PBE0": -1.47, "HISS": -1.4, "HSE06, relaxed": -1.51}, {"member": "cell 8, site 133", "note": "Its trapped form is shallow in r²SCAN.", "r²SCAN": -0.91, "HSE06": -0.85, "HSE06, relaxed": -0.85}, {"member": "cell 8, site 79", "r²SCAN": -0.09, "HSE06": -0.16, "DD-PBE0": -0.14, "HISS": -0.03, "HSE06, relaxed": -0.16}]}, {"quantity": "the barrier of the lowest hop found at charge +1 (the proton moves to another O), in eV", "methods_and_checks": ["Plane-wave PAW DFT, in periodic amorphous cells of about 72 metal atoms that a learned potential quenched and r²SCAN relaxed. r²SCAN found the structures, and the hybrids are single points there. DD-PBE0 has 1/ε∞ of exact exchange, and HISS is a double range-separated hybrid. \"HSE06, relaxed\" is no single point, but has each structure converged again in HSE06. At each charge DFT relaxed starting structures about the site, and for a full shell that stayed there a learned potential proposed more. The lowest form at the site was taken, which needn't be the lowest in the cell. Where hops were searched, it then settled, step by step, into any lower minimum that it reaches with its electrons kept, either over less than 0.2 eV or, if that minimum is no hop away, by a way no higher than its lowest hop. Values are for the settled form unless they say otherwise. H was searched throughout one sphere, of radius 3.5 Å about an O, so its forms lie at different places. At +1 it's a hydroxyl. At −1 it was searched as H⁻ on metal, and separately as a hydroxyl beside two electrons that metals trap within 4.2 Å of the H, and a level takes the lower of those in each method unless it says otherwise. That second search mostly began by drawing two metals together as the O between them made way. It had no learned potential, hops or settling, so how fast its form arises is unknown, and charge 0 wasn't started from it. A hop moves an O or H by over 1.5 Å to another site, or changes what an H is bonded to. It keeps any trapped electrons at every minimum and saddle on its way, and in r²SCAN has a barrier back of at least 0.15 eV. Its barrier is r²SCAN's highest saddle over the start, with no zero-point energy or correction for images. Where it has several, those within 0.1 eV of that one were tested too, and some lower ones, as where its prefactor is large. Its rate adds the waiting time over any of them that lengthens the wait by a quarter or more in some method. An untested one may still be the slowest. A rate is along that one way, and counts no time in any minimum but the start. A hop's end may fall further. A single hop may be undone, so these aren't the activation energies of diffusion. A hop is a site's lowest of its sort in r²SCAN, even where the defect would sooner ionise. A site has no value where none of that sort was converged, and may have none where its search suggests a lower one, so those that have one needn't be typical. Nor has it one in a method in which the hop is shallow, with a filled level at its start or a counted saddle over the conduction edge or within 0.3 eV of it. Against the RPA at the same structures, 36 barriers of defects with H were on average 12% lower in r²SCAN, and 7 to 8% in HSE06 and DD-PBE0, while HISS's scattered by 12%. For 24 of bare vacancies, the root mean square difference was 5% in HSE06 and DD-PBE0, 10% in r²SCAN and 14% in HISS. Converged again in cells eight times as large, in r²SCAN at the lower cutoff, 61 barriers moved by 0.10 eV (root mean square; 12% of their mean), and most where the defect rearranges the film widely. Nine more had saddles whose filled level lay over r²SCAN's conduction edge or within 0.3 eV of it, and at least four of those ionised. Even with their electrons kept at the defect, the nine fell by 25% on average (17% in HSE06 at those structures), and two by over 75%. We found no measurement of single hops in a film, or of H⁻'s, so only H⁺'s long-range diffusion was tested. For H⁺ in crystalline In₂O₃, HSE06's diffusivity at 450 °C was 6 times the measured one, within our bar of 30 times, but its activation energy was 44% (0.21 eV) too high, which misses our bar of 25%. In amorphous InGaZnO₄, HSE06's diffusivity (a geometric mean of eight cells) was off from four measured ones by a factor of 12 (from the logarithms' root mean square), within the bar of 30, being about 12 times too low at 100 °C and 19 times too high at 400. Its activation energy was 54% (0.44 eV) over the slope through those four, which misses the bar of 25%, and the other methods' were 46 to 68% over. The search was widened after the first comparison, in which HSE06 had a factor of 14 and 61%. The four are from one study, by way of a later paper's figure, of films rich in H whose ratio we took to be 1:1:1, and don't lie on one line: deuterium's slope up to 200 °C is 0.89 eV, and H's from 300 °C is 1.29. In crystalline ZnO, where we set no bar as measured slopes disagree, HSE06's diffusivity at 300 °C was about 85 times two measured ones, which traps may lower. Models of films' anneals and transistors' drift that were built on like calculations have missed their tests against measurements."], "members": [{"member": "cell 1, site 112", "note": "Its own metals are InZn.", "r²SCAN": 0.75, "HSE06": 0.69, "DD-PBE0": 0.66, "HISS": 0.52, "HSE06, relaxed": 0.69}, {"member": "cell 1, site 132", "note": "Its own metals are InZn2.", "HSE06": 0.78}, {"member": "cell 1, site 73", "note": "Its own metals are InZn.", "r²SCAN": 1.19, "HSE06": 1.29, "DD-PBE0": 1.33, "HISS": 1.48, "HSE06, relaxed": 1.28}, {"member": "cell 2, site 103", "note": "Its own metals are GaZn.", "r²SCAN": 0.94, "HSE06": 1.03, "DD-PBE0": 1.06, "HISS": 1.22}, {"member": "cell 2, site 115", "note": "Its own metals are In2Zn.", "r²SCAN": 0.6, "HSE06": 0.64, "DD-PBE0": 0.66, "HISS": 0.73, "HSE06, relaxed": 0.65}, {"member": "cell 2, site 126", "note": "Its own metals are In2Zn.", "r²SCAN": 0.62, "HSE06": 0.58, "DD-PBE0": 0.58, "HSE06, relaxed": 0.58}, {"member": "cell 2, site 153", "note": "Its own metals are In2Zn.", "HSE06": 0.5, "DD-PBE0": 0.52, "HSE06, relaxed": 0.5}, {"member": "cell 3, site 109", "note": "Its own metals are InZn2.", "r²SCAN": 0.29, "HSE06": 0.31, "DD-PBE0": 0.33, "HISS": 0.38, "HSE06, relaxed": 0.32}, {"member": "cell 3, site 120", "note": "Its own metals are Zn3.", "r²SCAN": 0.91, "HSE06": 0.99, "DD-PBE0": 1.01, "HISS": 1.08, "HSE06, relaxed": 0.99}, {"member": "cell 3, site 122", "note": "Its own metals are GaZn2.", "r²SCAN": 0.23, "HSE06": 0.23, "DD-PBE0": 0.24, "HISS": 0.28, "HSE06, relaxed": 0.23}, {"member": "cell 3, site 87", "note": "Its own metals are InGaZn.", "r²SCAN": 0.64, "HSE06": 0.68, "DD-PBE0": 0.7, "HSE06, relaxed": 0.68}, {"member": "cell 4, site 107", "note": "Its own metals are In2Zn.", "DD-PBE0": 0.59, "HISS": 0.7, "HSE06, relaxed": 0.57}, {"member": "cell 4, site 136", "note": "Its own metals are GaZn2.", "r²SCAN": 0.85, "HSE06": 0.88, "DD-PBE0": 0.89, "HISS": 0.89, "HSE06, relaxed": 0.88}, {"member": "cell 4, site 83", "note": "Its own metals are GaZn.", "r²SCAN": 0.63, "HSE06": 0.67, "DD-PBE0": 0.68, "HISS": 0.72, "HSE06, relaxed": 0.67}, {"member": "cell 4, site 85", "note": "Its own metals are InZn2.", "r²SCAN": 0.6, "HSE06": 0.57, "DD-PBE0": 0.6, "HISS": 0.68, "HSE06, relaxed": 0.57}, {"member": "cell 5, site 118", "note": "Its own metals are InGa.", "r²SCAN": 0.78, "HSE06": 0.79, "DD-PBE0": 0.8, "HISS": 0.85}, {"member": "cell 5, site 159", "note": "Its own metals are InZn2.", "r²SCAN": 0.97, "HSE06": 0.99, "DD-PBE0": 1.0, "HISS": 1.06, "HSE06, relaxed": 1.0}, {"member": "cell 5, site 79", "note": "Its own metals are InZn2.", "r²SCAN": 0.63, "HSE06": 0.68, "DD-PBE0": 0.69, "HISS": 0.72, "HSE06, relaxed": 0.68}, {"member": "cell 5, site 81", "note": "Its own metals are InZn2.", "r²SCAN": 1.05, "HSE06": 1.04, "DD-PBE0": 1.02, "HISS": 0.96, "HSE06, relaxed": 1.05}, {"member": "cell 6, site 116", "note": "Its own metals are In2Zn.", "r²SCAN": 0.91, "HSE06": 0.98, "DD-PBE0": 1.0, "HISS": 1.11, "HSE06, relaxed": 0.99}, {"member": "cell 6, site 120", "note": "Its own metals are InZn2.", "DD-PBE0": 0.57, "HISS": 0.66}, {"member": "cell 6, site 122", "note": "Its own metals are Zn3.", "r²SCAN": 0.41, "HSE06": 0.41, "DD-PBE0": 0.42, "HSE06, relaxed": 0.41}, {"member": "cell 6, site 156", "note": "Its own metals are GaZn.", "HSE06": 0.58, "DD-PBE0": 0.61, "HISS": 0.7, "HSE06, relaxed": 0.58}, {"member": "cell 7, site 108", "note": "Its own metals are In2. Its defect led to a lower form of the cell.", "r²SCAN": 0.78, "HSE06": 0.74, "DD-PBE0": 0.76, "HSE06, relaxed": 0.75}, {"member": "cell 7, site 125", "note": "Its own metals are InGaZn.", "r²SCAN": 0.53, "HSE06": 0.57, "DD-PBE0": 0.6, "HISS": 0.69, "HSE06, relaxed": 0.57}, {"member": "cell 7, site 139", "note": "Its own metals are InGaZn.", "HSE06": 0.53, "HISS": 0.65, "HSE06, relaxed": 0.53}, {"member": "cell 7, site 89", "note": "Its own metals are Zn3.", "r²SCAN": 0.57, "HISS": 0.57}, {"member": "cell 8, site 121", "note": "Its own metals are InGa.", "r²SCAN": 0.6, "HSE06": 0.61, "DD-PBE0": 0.64, "HSE06, relaxed": 0.61}, {"member": "cell 8, site 130", "note": "Its own metals are In2Zn.", "r²SCAN": 0.46, "DD-PBE0": 0.58, "HISS": 0.69}, {"member": "cell 8, site 133", "note": "Its own metals are InZn2.", "r²SCAN": 0.95, "HSE06": 1.0, "DD-PBE0": 1.03, "HISS": 1.1, "HSE06, relaxed": 1.0}, {"member": "cell 8, site 79", "note": "Its own metals are InGa.", "r²SCAN": 0.7, "HSE06": 0.74, "DD-PBE0": 0.76, "HISS": 0.84, "HSE06, relaxed": 0.75}]}, {"quantity": "the barrier of the lowest hop found at charge −1 (H moves among the metals), in eV", "methods_and_checks": ["Plane-wave PAW DFT, in periodic amorphous cells of about 72 metal atoms that a learned potential quenched and r²SCAN relaxed. r²SCAN found the structures, and the hybrids are single points there. DD-PBE0 has 1/ε∞ of exact exchange, and HISS is a double range-separated hybrid. \"HSE06, relaxed\" is no single point, but has each structure converged again in HSE06. At each charge DFT relaxed starting structures about the site, and for a full shell that stayed there a learned potential proposed more. The lowest form at the site was taken, which needn't be the lowest in the cell. Where hops were searched, it then settled, step by step, into any lower minimum that it reaches with its electrons kept, either over less than 0.2 eV or, if that minimum is no hop away, by a way no higher than its lowest hop. Values are for the settled form unless they say otherwise. H was searched throughout one sphere, of radius 3.5 Å about an O, so its forms lie at different places. At +1 it's a hydroxyl. At −1 it was searched as H⁻ on metal, and separately as a hydroxyl beside two electrons that metals trap within 4.2 Å of the H, and a level takes the lower of those in each method unless it says otherwise. That second search mostly began by drawing two metals together as the O between them made way. It had no learned potential, hops or settling, so how fast its form arises is unknown, and charge 0 wasn't started from it. A hop moves an O or H by over 1.5 Å to another site, or changes what an H is bonded to. It keeps any trapped electrons at every minimum and saddle on its way, and in r²SCAN has a barrier back of at least 0.15 eV. Its barrier is r²SCAN's highest saddle over the start, with no zero-point energy or correction for images. Where it has several, those within 0.1 eV of that one were tested too, and some lower ones, as where its prefactor is large. Its rate adds the waiting time over any of them that lengthens the wait by a quarter or more in some method. An untested one may still be the slowest. A rate is along that one way, and counts no time in any minimum but the start. A hop's end may fall further. A single hop may be undone, so these aren't the activation energies of diffusion. A hop is a site's lowest of its sort in r²SCAN, even where the defect would sooner ionise. A site has no value where none of that sort was converged, and may have none where its search suggests a lower one, so those that have one needn't be typical. Nor has it one in a method in which the hop is shallow, with a filled level at its start or a counted saddle over the conduction edge or within 0.3 eV of it. Against the RPA at the same structures, 36 barriers of defects with H were on average 12% lower in r²SCAN, and 7 to 8% in HSE06 and DD-PBE0, while HISS's scattered by 12%. For 24 of bare vacancies, the root mean square difference was 5% in HSE06 and DD-PBE0, 10% in r²SCAN and 14% in HISS. Converged again in cells eight times as large, in r²SCAN at the lower cutoff, 61 barriers moved by 0.10 eV (root mean square; 12% of their mean), and most where the defect rearranges the film widely. Nine more had saddles whose filled level lay over r²SCAN's conduction edge or within 0.3 eV of it, and at least four of those ionised. Even with their electrons kept at the defect, the nine fell by 25% on average (17% in HSE06 at those structures), and two by over 75%. We found no measurement of single hops in a film, or of H⁻'s, so only H⁺'s long-range diffusion was tested. For H⁺ in crystalline In₂O₃, HSE06's diffusivity at 450 °C was 6 times the measured one, within our bar of 30 times, but its activation energy was 44% (0.21 eV) too high, which misses our bar of 25%. In amorphous InGaZnO₄, HSE06's diffusivity (a geometric mean of eight cells) was off from four measured ones by a factor of 12 (from the logarithms' root mean square), within the bar of 30, being about 12 times too low at 100 °C and 19 times too high at 400. Its activation energy was 54% (0.44 eV) over the slope through those four, which misses the bar of 25%, and the other methods' were 46 to 68% over. The search was widened after the first comparison, in which HSE06 had a factor of 14 and 61%. The four are from one study, by way of a later paper's figure, of films rich in H whose ratio we took to be 1:1:1, and don't lie on one line: deuterium's slope up to 200 °C is 0.89 eV, and H's from 300 °C is 1.29. In crystalline ZnO, where we set no bar as measured slopes disagree, HSE06's diffusivity at 300 °C was about 85 times two measured ones, which traps may lower. Models of films' anneals and transistors' drift that were built on like calculations have missed their tests against measurements."], "members": [{"member": "cell 1, site 112", "note": "Its own metals are GaZn.", "r²SCAN": 1.15, "HSE06": 1.22, "DD-PBE0": 1.24, "HISS": 1.34, "HSE06, relaxed": 1.22}, {"member": "cell 1, site 132", "note": "Its own metals are GaZn.", "r²SCAN": 0.83, "HSE06": 0.85, "DD-PBE0": 0.86, "HISS": 0.9, "HSE06, relaxed": 0.85}, {"member": "cell 1, site 73", "note": "Its own metals are InZn.", "r²SCAN": 0.67, "HSE06": 0.67, "DD-PBE0": 0.66, "HISS": 0.67, "HSE06, relaxed": 0.67}, {"member": "cell 1, site 81", "note": "Its own metals are GaZn.", "r²SCAN": 0.65, "HSE06": 0.73, "DD-PBE0": 0.76, "HISS": 0.88, "HSE06, relaxed": 0.73}, {"member": "cell 2, site 103", "note": "Its own metals are InGa.", "r²SCAN": 0.58, "HSE06": 0.53, "DD-PBE0": 0.53, "HSE06, relaxed": 0.52}, {"member": "cell 2, site 115", "note": "Its own metals are Zn2.", "r²SCAN": 0.69}, {"member": "cell 2, site 126", "note": "Its own metals are InZn.", "r²SCAN": 0.64, "HSE06": 0.78, "DD-PBE0": 0.82, "HISS": 0.99, "HSE06, relaxed": 0.8}, {"member": "cell 2, site 153", "note": "Its own metals are In2.", "r²SCAN": 0.72, "HSE06": 0.68, "DD-PBE0": 0.67, "HISS": 0.67, "HSE06, relaxed": 0.68}, {"member": "cell 3, site 109", "note": "Its own metals are GaZn.", "r²SCAN": 0.38, "HSE06": 0.46, "DD-PBE0": 0.48, "HISS": 0.58, "HSE06, relaxed": 0.46}, {"member": "cell 3, site 120", "note": "Its own metals are InZn.", "r²SCAN": 0.53, "HSE06": 0.66, "DD-PBE0": 0.69, "HISS": 0.83, "HSE06, relaxed": 0.66}, {"member": "cell 3, site 122", "note": "Its own metals are InZn.", "r²SCAN": 0.74, "HSE06": 0.7, "HISS": 0.84, "HSE06, relaxed": 0.69}, {"member": "cell 3, site 87", "note": "Its own metals are InZn.", "r²SCAN": 0.31, "HSE06": 0.38, "DD-PBE0": 0.42, "HISS": 0.57}, {"member": "cell 4, site 107", "note": "Its own metals are In2Zn.", "r²SCAN": 1.52, "HSE06": 1.68, "DD-PBE0": 1.75, "HISS": 2.05, "HSE06, relaxed": 1.69}, {"member": "cell 4, site 136", "note": "Its own metals are InZn.", "r²SCAN": 0.72}, {"member": "cell 4, site 83", "note": "Its own metals are Zn2. In r²SCAN it would probably ionise first.", "r²SCAN": 1.37, "HSE06": 1.37, "DD-PBE0": 1.38, "HISS": 1.36, "HSE06, relaxed": 1.38}, {"member": "cell 4, site 85", "note": "Its own metals are InZn2.", "r²SCAN": 0.53, "HSE06": 0.57, "DD-PBE0": 0.58, "HISS": 0.59, "HSE06, relaxed": 0.57}, {"member": "cell 5, site 118", "note": "Its own metals are InZn.", "r²SCAN": 0.7, "HSE06": 0.84, "DD-PBE0": 0.86, "HISS": 1.04, "HSE06, relaxed": 0.84}, {"member": "cell 5, site 159", "note": "Its own metals are InGa.", "r²SCAN": 0.73, "HSE06": 0.74, "DD-PBE0": 0.7, "HISS": 0.63, "HSE06, relaxed": 0.74}, {"member": "cell 5, site 79", "note": "Its own metals are InZn.", "r²SCAN": 1.14, "HSE06": 1.16, "DD-PBE0": 1.18, "HISS": 1.31, "HSE06, relaxed": 1.17}, {"member": "cell 5, site 81", "note": "Its own metals are InGaZn. In r²SCAN it would probably ionise first.", "r²SCAN": 1.07, "HSE06": 1.17, "DD-PBE0": 1.22, "HISS": 1.39, "HSE06, relaxed": 1.17}, {"member": "cell 6, site 116", "note": "Its own metals are Zn2.", "r²SCAN": 0.73, "HSE06": 0.76, "DD-PBE0": 0.76, "HISS": 0.81, "HSE06, relaxed": 0.76}, {"member": "cell 6, site 120", "note": "Its own metals are InZn.", "HSE06": 0.81, "DD-PBE0": 0.81, "HISS": 0.78, "HSE06, relaxed": 0.8}, {"member": "cell 6, site 122", "note": "Its own metals are Zn2.", "r²SCAN": 0.65, "DD-PBE0": 0.78, "HISS": 0.85, "HSE06, relaxed": 0.76}, {"member": "cell 6, site 156", "note": "Its own metals are InGa.", "HSE06": 0.58, "DD-PBE0": 0.61, "HISS": 0.73, "HSE06, relaxed": 0.58}, {"member": "cell 7, site 108", "note": "Its own metals are GaZn. Its defect led to a lower form of the cell.", "r²SCAN": 0.25, "HSE06": 0.23, "DD-PBE0": 0.23, "HISS": 0.21, "HSE06, relaxed": 0.23}, {"member": "cell 7, site 125", "note": "Its own metals are GaZn.", "r²SCAN": 0.35, "HSE06": 0.43, "DD-PBE0": 0.44, "HISS": 0.53, "HSE06, relaxed": 0.43}, {"member": "cell 7, site 139", "note": "Its own metals are InZn.", "r²SCAN": 1.34, "HSE06": 1.43, "DD-PBE0": 1.45, "HISS": 1.56, "HSE06, relaxed": 1.42}, {"member": "cell 7, site 89", "note": "Its own metals are Zn2. In r²SCAN it would probably ionise first.", "r²SCAN": 1.14, "HSE06": 1.13, "DD-PBE0": 1.14, "HISS": 1.22, "HSE06, relaxed": 1.13}, {"member": "cell 8, site 121", "note": "Its own metals are GaZn.", "HSE06": 0.61, "DD-PBE0": 0.63, "HISS": 0.7, "HSE06, relaxed": 0.61}, {"member": "cell 8, site 130", "note": "Its own metals are GaZn.", "r²SCAN": 0.74, "HSE06": 0.72, "DD-PBE0": 0.72, "HISS": 0.73, "HSE06, relaxed": 0.72}, {"member": "cell 8, site 133", "note": "Its own metals are Zn2.", "r²SCAN": 0.4, "HSE06": 0.42, "DD-PBE0": 0.4, "HISS": 0.32, "HSE06, relaxed": 0.42}]}, {"quantity": "the barrier of the lowest hop found at charge −1 (from H on metal to a hydroxyl), in eV", "methods_and_checks": ["Plane-wave PAW DFT, in periodic amorphous cells of about 72 metal atoms that a learned potential quenched and r²SCAN relaxed. r²SCAN found the structures, and the hybrids are single points there. DD-PBE0 has 1/ε∞ of exact exchange, and HISS is a double range-separated hybrid. \"HSE06, relaxed\" is no single point, but has each structure converged again in HSE06. At each charge DFT relaxed starting structures about the site, and for a full shell that stayed there a learned potential proposed more. The lowest form at the site was taken, which needn't be the lowest in the cell. Where hops were searched, it then settled, step by step, into any lower minimum that it reaches with its electrons kept, either over less than 0.2 eV or, if that minimum is no hop away, by a way no higher than its lowest hop. Values are for the settled form unless they say otherwise. H was searched throughout one sphere, of radius 3.5 Å about an O, so its forms lie at different places. At +1 it's a hydroxyl. At −1 it was searched as H⁻ on metal, and separately as a hydroxyl beside two electrons that metals trap within 4.2 Å of the H, and a level takes the lower of those in each method unless it says otherwise. That second search mostly began by drawing two metals together as the O between them made way. It had no learned potential, hops or settling, so how fast its form arises is unknown, and charge 0 wasn't started from it. A hop moves an O or H by over 1.5 Å to another site, or changes what an H is bonded to. It keeps any trapped electrons at every minimum and saddle on its way, and in r²SCAN has a barrier back of at least 0.15 eV. Its barrier is r²SCAN's highest saddle over the start, with no zero-point energy or correction for images. Where it has several, those within 0.1 eV of that one were tested too, and some lower ones, as where its prefactor is large. Its rate adds the waiting time over any of them that lengthens the wait by a quarter or more in some method. An untested one may still be the slowest. A rate is along that one way, and counts no time in any minimum but the start. A hop's end may fall further. A single hop may be undone, so these aren't the activation energies of diffusion. A hop is a site's lowest of its sort in r²SCAN, even where the defect would sooner ionise. A site has no value where none of that sort was converged, and may have none where its search suggests a lower one, so those that have one needn't be typical. Nor has it one in a method in which the hop is shallow, with a filled level at its start or a counted saddle over the conduction edge or within 0.3 eV of it. Against the RPA at the same structures, 36 barriers of defects with H were on average 12% lower in r²SCAN, and 7 to 8% in HSE06 and DD-PBE0, while HISS's scattered by 12%. For 24 of bare vacancies, the root mean square difference was 5% in HSE06 and DD-PBE0, 10% in r²SCAN and 14% in HISS. Converged again in cells eight times as large, in r²SCAN at the lower cutoff, 61 barriers moved by 0.10 eV (root mean square; 12% of their mean), and most where the defect rearranges the film widely. Nine more had saddles whose filled level lay over r²SCAN's conduction edge or within 0.3 eV of it, and at least four of those ionised. Even with their electrons kept at the defect, the nine fell by 25% on average (17% in HSE06 at those structures), and two by over 75%. We found no measurement of single hops in a film, or of H⁻'s, so only H⁺'s long-range diffusion was tested. For H⁺ in crystalline In₂O₃, HSE06's diffusivity at 450 °C was 6 times the measured one, within our bar of 30 times, but its activation energy was 44% (0.21 eV) too high, which misses our bar of 25%. In amorphous InGaZnO₄, HSE06's diffusivity (a geometric mean of eight cells) was off from four measured ones by a factor of 12 (from the logarithms' root mean square), within the bar of 30, being about 12 times too low at 100 °C and 19 times too high at 400. Its activation energy was 54% (0.44 eV) over the slope through those four, which misses the bar of 25%, and the other methods' were 46 to 68% over. The search was widened after the first comparison, in which HSE06 had a factor of 14 and 61%. The four are from one study, by way of a later paper's figure, of films rich in H whose ratio we took to be 1:1:1, and don't lie on one line: deuterium's slope up to 200 °C is 0.89 eV, and H's from 300 °C is 1.29. In crystalline ZnO, where we set no bar as measured slopes disagree, HSE06's diffusivity at 300 °C was about 85 times two measured ones, which traps may lower. Models of films' anneals and transistors' drift that were built on like calculations have missed their tests against measurements."], "members": [{"member": "cell 3, site 120", "note": "Its own metals are InZn.", "HSE06": 1.09, "DD-PBE0": 1.12, "HISS": 1.2, "HSE06, relaxed": 1.09}, {"member": "cell 3, site 87", "note": "Its own metals are InZn.", "HSE06": 0.58, "DD-PBE0": 0.6, "HISS": 0.66, "HSE06, relaxed": 0.58}, {"member": "cell 4, site 107", "note": "Its own metals are In2Zn.", "HSE06": 1.09, "DD-PBE0": 1.14, "HISS": 1.36, "HSE06, relaxed": 1.09}, {"member": "cell 4, site 136", "note": "Its own metals are InZn.", "HSE06": 1.45, "DD-PBE0": 1.51, "HISS": 1.75, "HSE06, relaxed": 1.44}, {"member": "cell 4, site 83", "note": "Its own metals are Zn2. In r²SCAN it would probably ionise first.", "HSE06": 1.64, "DD-PBE0": 1.67, "HISS": 1.76, "HSE06, relaxed": 1.63}, {"member": "cell 4, site 85", "note": "Its own metals are InZn2.", "HSE06": 1.53, "DD-PBE0": 1.6, "HISS": 1.84, "HSE06, relaxed": 1.51}, {"member": "cell 5, site 118", "note": "Its own metals are InZn.", "HSE06": 1.7, "DD-PBE0": 1.75, "HISS": 1.94, "HSE06, relaxed": 1.7}, {"member": "cell 5, site 81", "note": "Its own metals are InGaZn. In r²SCAN it would probably ionise first.", "HSE06": 1.32, "DD-PBE0": 1.36, "HISS": 1.46, "HSE06, relaxed": 1.32}, {"member": "cell 6, site 116", "note": "Its own metals are Zn2.", "DD-PBE0": 2.07}, {"member": "cell 7, site 125", "note": "Its own metals are GaZn.", "r²SCAN": 1.16, "HSE06": 1.22, "DD-PBE0": 1.27, "HISS": 1.46, "HSE06, relaxed": 1.22}, {"member": "cell 7, site 139", "note": "Its own metals are InZn.", "r²SCAN": 0.98, "HSE06": 1.03, "DD-PBE0": 1.08, "HISS": 1.26, "HSE06, relaxed": 1.03}], "agreement": {"margin": 0.05, "all methods": {"on_each_member's_sign": {"agree": 10, "disagree": 0}, "on_each_pair's_order": {"agree": 40, "disagree": 2, "too_close_to_tell": 3}}, "HSE06 against DD-PBE0": {"on_each_member's_sign": {"agree": 10, "disagree": 0}, "on_each_pair's_order": {"agree": 43, "disagree": 0, "too_close_to_tell": 2}, "mean_difference": -0.045, "mean_absolute_difference_as_percent_of_the_mean_size": 3.4, "mean_absolute_difference_in_changes_between_members_as_percent_of_their_mean_size": 4.4}, "HISS against DD-PBE0": {"on_each_member's_sign": {"agree": 10, "disagree": 0}, "on_each_pair's_order": {"agree": 40, "disagree": 1, "too_close_to_tell": 4}, "mean_difference": 0.159, "mean_absolute_difference_as_percent_of_the_mean_size": 12.1, "mean_absolute_difference_in_changes_between_members_as_percent_of_their_mean_size": 20.3}, "HSE06, relaxed against DD-PBE0": {"on_each_member's_sign": {"agree": 10, "disagree": 0}, "on_each_pair's_order": {"agree": 43, "disagree": 0, "too_close_to_tell": 2}, "mean_difference": -0.049, "mean_absolute_difference_as_percent_of_the_mean_size": 3.7, "mean_absolute_difference_in_changes_between_members_as_percent_of_their_mean_size": 5.5}, "r²SCAN against DD-PBE0": {"on_each_member's_sign": {"agree": 2, "disagree": 0}, "on_each_pair's_order": {"agree": 1, "disagree": 0}, "mean_difference": -0.105, "mean_absolute_difference_as_percent_of_the_mean_size": 8.9, "mean_absolute_difference_in_changes_between_members_as_percent_of_their_mean_size": 5.3}}}]}